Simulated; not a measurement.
{"formula": "LaOF", "space_group": "F-43m", "property": "relaxed structure and formation energy", "method": {"name": "r²SCAN", "program": "dft", "known_error": "On oxides and halides in our tests, it missed measured formation enthalpies by 0.07 eV per atom and volumes by 1% on average. Its competing phases and elements may have used any of our builds. Put on one zero, their energies agreed within 0.13 meV per atom in nine of ten, but about one magnetic run in fifty ended in another state."}, "notes": ["A learned potential took the relaxation's first steps, and DFT finished it. No distortion of lower symmetry was looked for, except any that an order of spins or orbitals brings, so the crystal may be unstable against one.", "The hull is built from a list of measured and predicted phases of these elements, in the same method. Most of those were relaxed by a learned potential and then loosely by DFT, which in a few left the potential's cell as it was.", "The formation energy is relative to double hcp La, O₂ molecules and F₂ molecules.", "The gap in r²SCAN is typically 20 to 30% too narrow, by our tests."], "values": {"formation_energy_eV_per_atom": -4.11, "energy_above_hull_meV_per_atom": 49, "cohesive_energy_eV_per_atom": 6.66, "band_gap_eV": 5.32, "gap_is_direct": false, "least_direct_gap_eV": 5.37, "density_g_per_cm3": 6.09, "volume_Å3_per_atom": 15.79, "magnetic_order": "none", "dimensions_of_bonding": 3, "is_polar": false, "nearest_neighbours_Å": {"La–F": 2.49, "La–O": 2.49}, "neighbours": {"La": "4 O at 2.49 Å and 4 F at 2.49 Å [LaO₄F₄ cube]", "O": "4 La at 2.49 Å", "F": "4 La at 2.49 Å"}, "lowest_mixture_of_other_formulas": [{"formula": "La5O4F7", "space_group": "C2", "share_of_atoms": 0.762, "formation_energy_eV_per_atom": -4.23, "structure_is_by_analogy": true}, {"formula": "La2O3", "space_group": "P-3m1", "share_of_atoms": 0.238, "formation_energy_eV_per_atom": -3.683, "structure_is_from": "the Materials Project"}], "energy_above_that_mixture_meV_per_atom": -10}, "measured": ["Measured on LaOF (CaF2 type, Fm-3m): density 6 g/cm³ (X-ray density from lattice constants, X-ray diffraction).", "Measured on LaOF (phase not stated): density 6.02 g/cm³.", "Measured on LaOF (R-3m): formation enthalpy -1211 kJ/mol (powder, 298 K, oxide melt drop solution calorimetry).", "Measured on LaOF (R-3m): volume 15.96 Å³/atom (diffraction)."], "structure": {"cell": {"a": 5.744}, "sites": [["La", "4a", 0, 0, 0], ["O", "4c", 0.25, 0.25, 0.25], ["F", "4d", 0.75, 0.75, 0.75]], "relaxed_in": "r²SCAN", "before_relaxation": {"source": "a calculated one from the Materials Project", "space_group": "F-43m", "cell": {"a": 5.767}, "sites": [["La", "4a", 0, 0, 0], ["O", "4c", 0.25, 0.25, 0.25], ["F", "4d", 0.75, 0.75, 0.75]]}}, "notes_on_the_results": {"notes": ["Through its 4 O and 4 F, La shares edges with 12 La.", "The crystal lies 49 meV per atom above another structure of this formula, one from the Materials Project in space group P4/nmm. That structure has a formation energy of −4.158 eV per atom and 16.1 Å³ per atom, and is listed with 6 atoms in its primitive cell. On its own mesh of k-points, that structure's gap is 5.0 eV in r²SCAN. The Materials Project or the COD lists a sample in that space group.", "No moments survive from a start with parallel spins.", "The band gap is indirect, from X to W. The least direct gap lies at W."]}, "run_times": {"relaxation_and_ground_state": ["The learned potential PET-MAD, first guess at the structure, which DFT may not use (3 atoms): 11 s on 4 vCPUs (Intel Xeon).", "r²SCAN single point, 2 runs (3 atoms): 5 s (9×9×9 k-mesh) and 6 s (6×6×6 k-mesh, spin-polarised) on 4 vCPUs (Intel Xeon).", "r²SCAN relaxation (3 atoms, 6×6×6 k-mesh, 4 steps): 9 s on 4 vCPUs (Intel Xeon).", "r²SCAN single point with band energies, 2 runs (3 atoms, 6×6×6 k-mesh): 4 s (bands at 53 k-points) and 4 s (bands at 21 k-points) on 4 vCPUs (Intel Xeon).", "Together these used 2.6 vCPU-minutes."]}}